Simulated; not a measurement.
{"formula": "La6RhIr2", "space_group": "C2/c", "property": "Mössbauer parameters", "of": {"nucleus": "193Ir"}, "method": {"name": "r²SCAN", "program": "dft", "known_error": "These runs use's own PAW data, which differ from the ground state's."}, "notes": ["Spin–orbit coupling is left out, which can move the gradients at and beside Ir. In our tests it moved some heavy elements' by next to nothing, and Bi's in Bi₂Se₃ by over half."], "values": {"sites": {"Ir": {"isomer_shift_mm_per_s": 3.74, "quadrupole_splitting_mm_per_s": -0.91, "Vzz_1e21_V_per_m2": -5.83, "asymmetry": 0.29, "Vzz_axis": "at 79° to its shortest bond (to La)"}}}, "structure": {"cell": {"a": 13.502, "b": 12.575, "c": 7.185, "beta": 101.71}, "sites": [["La", "8f", 0.1209, 0.0814, 0.1244], ["La", "8f", 0.1285, 0.2582, 0.617], ["La", "8f", 0.131, 0.4329, 0.1272], ["Rh", "4e", 0, 0.6004, 0.25], ["Ir", "8f", 0.2329, 0.0853, 0.4956]], "relaxed_in": "r²SCAN", "starting_structure": "a calculated one from the Alexandria database"}, "ground_state": {"method": "r²SCAN", "program": "dft", "energy_above_hull_meV_per_atom": 29, "magnetic_order": "none"}, "notes_on_the_results": {"notes": ["The parameters are for atoms at rest. Velocities are for the γ ray of 73 keV. The splitting has the sign of eQVzz, for the ground level's tabulated quadrupole moment Q of +751 mb (Stone, IAEA, INDC(NDS)-0833, 2021).", "By Löwdin's projections in the DFT code, Ir's d orbitals hold 8.09 electrons, and dxy + dx²−y² − (dxz + dyz)/2 − dz² is 0.00, with z along the axis of Vzz. These counts move charge from anions to cations, so they compare only between sites with like neighbours, and to about 0.03 electron. A positive imbalance makes Vzz more positive, but uneven p orbitals, which aren't counted, often outweigh it.", "The isomer shift is against Ir metal, from the density at the nucleus by a straight line that is fitted to the measured shifts of 7 sites. So few sites make the known error itself unsure, and five of them are complex ions, which we calculated in salts of our own choice."]}, "run_times": {"this_property": ["r²SCAN single point with electric field gradients (18 atoms, 324 k-points): 61 s on 16 vCPUs (Intel Xeon).", "r²SCAN single point with electric field gradients on a coarser k-mesh as a check (18 atoms, 144 k-points): 1.8 min on 4 vCPUs (Intel Xeon).", "r²SCAN single point (18 atoms, 144 k-points): 42 s on 16 vCPUs (AMD EPYC).", "Together these used 35 vCPU-minutes."]}}